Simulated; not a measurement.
{"material": "amorphous SiO₂/largely crystalline HfO₂ with an oxide layer of 50% Eu and 50% Zr", "family": "dipole layers between amorphous silica and largely crystalline hafnia", "design": {"dopant": "Zr", "codopant": "Eu", "share": 50}, "added_cations_1e14_per_cm2": {"Eu": 3.63, "Zr": 3.63}, "method": "Learned potentials made this structure. NEP89 quenched the two films, and PET-MAD relaxed them, and then, with every mass set to 25 u, melted the middle of the stack at 5000 K, held it at 3200 K for 4.5 ps, cooled it to 1400 K in 9 ps and then to 100 K, and relaxed it. r²SCAN in VASP at 420 eV (PAW, Γ point, dipole correction) then relaxed it for up to 12 steps, towards 0.12 eV/Å. Atoms tagged 0 stayed where the potentials put them, and those tagged 2 moved as one body. A threshold shift is the vacuum step of a blank, which is the same stack with a layer of HfO₂, less this stack's. The learned potential is poor for open 4f shells, so it melted Y in place of Eu, and only the DFT relaxation tells the two apart. There Eu is trivalent, with its 4f electrons held in the core, so their levels are left out of the gap. Our DFT code has no PAW file of Eu, Gd or Yb with 4f in the core, so VASP calculated these cells. The undoped ones are our DFT code's.", "check_against_measurements": "This method missed its check: for six elements, differences between mean shifts were 0.32 V off, where 0.25 was allowed and predicting no change gives 0.44. That supports a large change's direction, and not its size. The other quantities are unchecked. No measured shift was compared for Eu. No measured shift was compared for Zr.", "limits": "There is no silicon channel, gate metal or fixed charge, and the layer was put at the interface by hand. The potentials have no explicit long-range electrostatics. PET-MAD's energies favour large dipoles more than r²SCAN's do, so it probably exaggerates differences between layers. The slab's free faces can set its gap. The melt's height is fixed by an assumed volume for each oxide, which the added thickness mostly repeats.", "note": "This is one small glass. Its step scatters from glass to glass by 0.6 to 1.2 V, depending on the layer, so only the mean of many is a prediction. A state's shares are of its weight inside VASP's PAW spheres, and another division would give other shares.", "zero_of_the_shifts": "The blank only adds HfO₂ to HfO₂, which should shift nothing, yet its vacuum step lies 0.26 ± 0.05 V from that of the stack with no layer, for an unknown cause. So the zero of these shifts is unsure by about that much, and those from the blank were mostly more negative than the measured ones.", "threshold_shift_of_all_cells_V": {"mean": -0.274, "standard_error": 0.07, "cells": 127, "mean_from_the_stack_with_no_layer": -0.013}, "r2SCAN": {"vacuum_step_hafnia_less_silica_eV": -1.026, "slab_gap_eV": 3.733, "highest_filled_state_shares": {"Si": 0.0, "O": 0.93, "Hf": 0.07, "Eu": 0.0, "Zr": 0.0}, "lowest_empty_state_shares": {"Si": 0.0, "O": 0.13, "Hf": 0.19, "Eu": 0.02, "Zr": 0.66}, "threshold_shift_V": 0.405, "largest_force_left_eV_per_angstrom": 0.094, "dopants": {"Eu": {"effective_coordination_number": 5.22, "oxygen_bond_angstrom": 2.284, "share_of_its_oxygens_on_Si": 0.5, "share_of_its_oxygens_on_Hf": 0.64}, "Zr": {"effective_coordination_number": 5.23, "oxygen_bond_angstrom": 2.092, "share_of_its_oxygens_on_Si": 0.27, "share_of_its_oxygens_on_Hf": 0.73}}, "Si_O_Si_bridges": 40, "oxygens_on_one_Si": 16, "O_O_bonds": 0}, "structure_from_the_learned_potentials": {"cell_angstrom": [10.5, 10.5, 30.0], "elements": "Si O O Si Si O O O O Si O O O Si O Si O Si O O O O Si O Si Si Si Si O O Si O O O Si Si Si Si O O O O Si O O O Si O O O O O O O O Si O O O O O O O O O Si O Si O Si O Si O O O Hf O O Hf O Hf Hf Hf O O Hf Hf O Hf O O O Hf O Hf O O O O O Hf Hf O O Hf O Hf O O O O O O Hf Hf O O Hf O O O O O Hf O Hf O O O Hf O Hf O O O Hf Hf O O Hf O O O O Eu O Eu O O O O Zr O O Zr Eu O Zr O O Eu Zr O O O O", "tags": "0111101011101010110111000111001100110100100001010011111111011110001000012122112121212112222112111121222122111121111221221211222222122112121121211111111111111111111111", "positions_angstrom": [[6.169, 8.598, 8.784], [0.022, 7.684, 13.85], [9.688, 3.147, 9.959], [10.006, 0.032, 11.788], [7.716, 8.344, 12.423], [3.147, 6.063, 7.025], [6.16, 8.74, 12.376], [7.966, 6.501, 6.281], [5.291, 8.108, 10.04], [9.278, 7.091, 14.684], [1.743, 5.683, 14.414], [3.481, 0.656, 8.444], [4.608, 4.05, 11.295], [1.668, 5.991, 7.715], [9.458, 5.508, 14.619], [1.436, 3.488, 6.416], [0.998, 9.832, 11.827], [1.422, 6.962, 13.47], [7.749, 8.847, 8.975], [0.922, 5.489, 17.037], [5.044, 1.414, 10.424], [1.587, 6.834, 11.87], [9.06, 3.06, 6.761], [9.16, 4.525, 7.406], [2.323, 1.757, 8.632], [10.146, 4.059, 11.228], [5.002, 5.153, 12.422], [0.805, 6.789, 10.439], [2.502, 4.258, 5.402], [5.231, 5.897, 5.625], [8.833, 7.848, 9.711], [8.998, 3.898, 12.349], [0.892, 1.212, 9.154], [1.892, 6.64, 9.195], [4.852, 8.162, 11.587], [1.653, 4.782, 15.786], [6.396, 6.218, 6.769], [2.343, 9.569, 12.719], [6.425, 4.864, 7.706], [9.197, 1.808, 7.795], [6.596, 5.227, 12.566], [5.918, 7.503, 7.624], [6.14, 3.351, 7.129], [2.119, 2.193, 7.08], [5.834, 2.175, 8.198], [2.947, 2.821, 9.692], [3.899, 4.96, 6.052], [3.627, 9.239, 11.795], [10.445, 3.09, 5.821], [4.702, 3.563, 6.38], [2.378, 8.254, 13.784], [2.274, 0.144, 13.943], [10.276, 5.562, 10.61], [1.051, 3.671, 11.857], [4.452, 6.666, 12.061], [3.979, 2.575, 10.96], [4.44, 4.732, 13.901], [9.385, 0.556, 10.374], [7.493, 2.953, 6.246], [3.298, 1.969, 12.262], [8.096, 7.462, 11.122], [10.374, 8.152, 10.212], [7.622, 2.829, 14.874], [9.209, 6.753, 8.612], [0.376, 6.528, 6.794], [5.028, 0.92, 8.863], [8.713, 9.682, 12.452], [9.854, 1.72, 9.277], [5.696, 10.062, 8.363], [9.309, 6.097, 7.164], [1.32, 4.409, 7.775], [5.426, 9.884, 15.716], [7.363, 10.222, 22.78], [9.027, 8.905, 20.969], [2.109, 2.486, 24.545], [5.614, 3.858, 23.07], [5.437, 5.972, 17.553], [3.562, 5.94, 19.666], [3.865, 6.441, 24.173], [4.268, 0.506, 15.982], [2.113, 3.856, 23.072], [9.01, 10.186, 19.416], [9.112, 9.108, 23.073], [5.571, 3.657, 20.976], [5.616, 5.296, 24.596], [5.592, 10.116, 19.138], [0.271, 2.36, 20.46], [7.362, 7.696, 22.588], [0.365, 6.443, 24.173], [0.36, 7.695, 22.588], [9.113, 7.737, 24.546], [5.514, 8.997, 20.881], [7.534, 2.496, 17.066], [5.615, 0.046, 24.595], [3.944, 7.722, 20.487], [0.002, 1.01, 18.846], [2.032, 1.095, 20.543], [8.617, 6.738, 18.692], [2.11, 7.736, 24.548], [1.806, 0.622, 16.888], [2.112, 9.107, 23.074], [7.365, 6.443, 24.172], [3.858, 7.695, 22.589], [9.002, 1.102, 20.803], [0.363, 1.193, 24.17], [0.363, 10.22, 22.782], [1.959, 4.861, 19.112], [2.292, 8.884, 20.831], [3.876, 0.877, 18.811], [1.608, 8.232, 16.791], [0.359, 2.444, 22.586], [5.974, 6.508, 20.297], [9.038, 1.008, 16.29], [0.142, 2.029, 17.052], [0.084, 7.25, 17.854], [9.113, 0.046, 24.596], [3.856, 2.444, 22.587], [7.383, 2.416, 20.448], [0.365, 4.972, 22.783], [2.114, 0.045, 24.597], [3.865, 3.504, 18.945], [5.61, 2.488, 24.541], [3.133, 4.478, 16.415], [3.866, 2.172, 20.494], [2.116, 5.295, 24.598], [3.864, 1.194, 24.171], [9.11, 2.488, 24.542], [3.863, 4.971, 22.783], [5.611, 7.737, 24.544], [9.113, 3.858, 23.07], [4.462, 8.615, 15.376], [7.364, 1.194, 24.169], [3.862, 10.22, 22.783], [6.953, 3.607, 18.8], [6.113, 9.488, 17.142], [5.612, 9.108, 23.072], [5.4, 4.88, 19.265], [7.359, 2.447, 22.586], [5.542, 3.098, 16.556], [7.912, 4.534, 13.852], [9.114, 5.296, 24.596], [5.663, 1.155, 20.547], [7.364, 4.973, 22.78], [7.432, 1.044, 18.651], [3.497, 2.22, 17.095], [9.174, 7.634, 16.21], [8.318, 0.866, 14.255], [7.357, 8.891, 19.072], [6.571, 10.322, 14.71], [7.98, 7.625, 13.848], [0.776, 6.328, 19.468], [5.134, 4.888, 15.784], [9.144, 3.598, 20.855], [6.909, 5.681, 15.438], [2.02, 10.052, 19.184], [1.556, 2.315, 13.32], [1.215, 3.076, 18.491], [2.639, 9.5, 15.703], [1.958, 3.73, 20.874], [3.864, 8.906, 18.826], [7.099, 7.365, 17.097], [7.776, 7.417, 20.419], [9.206, 3.377, 17.35], [1.15, 3.214, 15.481], [10.12, 1.189, 12.927], [0.155, 9.064, 18.807]]}, "structure_after_r2SCAN": {"cell_angstrom": [10.5, 10.5, 30.0], "elements": "Si O O Si Si O O O O Si O O O Si O Si O Si O O O O Si O Si Si Si Si O O Si O O O Si Si Si Si O O O O Si O O O Si O O O O O O O O Si O O O O O O O O O Si O Si O Si O Si O O O Hf O O Hf O Hf Hf Hf O O Hf Hf O Hf O O O Hf O Hf O O O O O Hf Hf O O Hf O Hf O O O O O O Hf Hf O O Hf O O O O O Hf O Hf O O O Hf O Hf O O O Hf Hf O O Hf O O O O Eu O Eu O O O O Zr O O Zr Eu O Zr O O Eu Zr O O O O", "tags": "0111101011101010110111000111001100110100100001010011111111011110001000012122112121212112222112111121222122111121111221221211222222122112121121211111111111111111111111", "positions_angstrom": [[6.169, 8.598, 8.784], [0.085, 7.796, 13.872], [9.651, 3.135, 9.989], [10.032, 0.035, 11.77], [7.742, 8.366, 12.393], [3.147, 6.063, 7.025], [6.178, 8.73, 12.38], [7.966, 6.501, 6.281], [5.294, 8.131, 10.041], [9.338, 7.197, 14.695], [1.746, 5.765, 14.381], [3.481, 0.656, 8.444], [4.59, 4.068, 11.286], [1.668, 5.991, 7.715], [9.508, 5.609, 14.679], [1.436, 3.488, 6.416], [1.023, 9.832, 11.794], [1.464, 7.056, 13.453], [7.749, 8.847, 8.975], [0.818, 5.739, 17.008], [5.047, 1.431, 10.419], [1.581, 6.889, 11.859], [9.06, 3.06, 6.761], [9.16, 4.525, 7.406], [2.323, 1.757, 8.632], [10.135, 4.075, 11.232], [4.98, 5.194, 12.392], [0.804, 6.806, 10.431], [2.502, 4.258, 5.402], [5.231, 5.897, 5.625], [8.838, 7.854, 9.699], [9.027, 3.96, 12.413], [0.892, 1.212, 9.154], [1.892, 6.64, 9.195], [4.858, 8.194, 11.585], [1.618, 5.005, 15.822], [6.396, 6.218, 6.769], [2.365, 9.62, 12.703], [6.425, 4.864, 7.706], [9.197, 1.808, 7.795], [6.578, 5.285, 12.507], [5.918, 7.503, 7.624], [6.14, 3.351, 7.129], [2.119, 2.193, 7.08], [5.834, 2.175, 8.198], [2.953, 2.832, 9.676], [3.899, 4.96, 6.052], [3.661, 9.299, 11.791], [10.445, 3.09, 5.821], [4.702, 3.563, 6.38], [2.461, 8.306, 13.773], [2.207, 0.181, 13.927], [10.274, 5.579, 10.617], [1.068, 3.689, 11.802], [4.422, 6.701, 12.026], [3.977, 2.591, 10.947], [4.408, 4.809, 13.877], [9.388, 0.545, 10.357], [7.493, 2.953, 6.246], [3.31, 1.962, 12.248], [8.105, 7.461, 11.105], [10.378, 8.168, 10.19], [7.568, 3.096, 14.874], [9.209, 6.753, 8.612], [0.376, 6.528, 6.794], [5.028, 0.92, 8.863], [8.735, 9.693, 12.418], [9.854, 1.72, 9.277], [5.696, 10.062, 8.363], [9.309, 6.097, 7.164], [1.32, 4.409, 7.775], [5.364, 10.181, 15.644], [7.32, 10.556, 22.704], [8.949, 9.24, 20.911], [2.066, 2.82, 24.47], [5.57, 4.192, 22.995], [5.445, 6.235, 17.5], [3.514, 6.26, 19.564], [3.822, 6.775, 24.098], [4.162, 0.768, 15.796], [2.069, 4.19, 22.997], [8.968, 10.497, 19.368], [9.069, 9.442, 22.997], [5.537, 3.973, 20.914], [5.572, 5.63, 24.521], [5.538, 10.454, 19.091], [0.241, 2.676, 20.418], [7.318, 8.03, 22.513], [0.322, 6.777, 24.098], [0.317, 8.029, 22.513], [9.069, 8.071, 24.471], [5.528, 9.278, 20.816], [7.502, 2.786, 17.059], [5.571, 0.38, 24.52], [3.918, 8.019, 20.415], [0.001, 1.274, 18.841], [1.988, 1.415, 20.516], [8.524, 7.089, 18.684], [2.066, 8.07, 24.473], [1.733, 0.769, 16.881], [2.069, 9.441, 22.999], [7.321, 6.776, 24.097], [3.814, 8.029, 22.514], [8.969, 1.431, 20.739], [0.32, 1.527, 24.095], [0.319, 10.554, 22.707], [1.946, 5.135, 19.022], [2.267, 9.187, 20.767], [3.801, 1.168, 18.781], [1.547, 8.405, 16.797], [0.316, 2.778, 22.511], [5.861, 6.797, 20.277], [8.994, 1.259, 16.247], [0.1, 2.231, 17.05], [-0.004, 7.494, 17.892], [9.069, 0.38, 24.521], [3.813, 2.778, 22.512], [7.361, 2.744, 20.391], [0.321, 5.306, 22.708], [2.07, 0.379, 24.521], [3.837, 3.8, 18.912], [5.567, 2.822, 24.466], [3.104, 4.839, 16.497], [3.818, 2.479, 20.443], [2.072, 5.628, 24.522], [3.82, 1.528, 24.096], [9.067, 2.822, 24.467], [3.82, 5.305, 22.707], [5.567, 8.071, 24.469], [9.07, 4.192, 22.995], [4.482, 8.802, 15.489], [7.32, 1.528, 24.094], [3.819, 10.554, 22.707], [6.919, 3.924, 18.747], [6.068, 9.995, 17.1], [5.569, 9.442, 22.996], [5.345, 5.181, 19.22], [7.315, 2.781, 22.51], [5.504, 3.341, 16.541], [7.91, 4.755, 13.845], [9.071, 5.63, 24.521], [5.621, 1.48, 20.472], [7.32, 5.307, 22.705], [7.426, 1.383, 18.626], [3.393, 2.487, 17.012], [9.166, 7.833, 16.172], [8.254, 1.128, 14.16], [7.302, 9.257, 18.973], [6.512, 10.466, 14.58], [8.04, 7.603, 13.786], [0.75, 6.573, 19.44], [5.105, 5.119, 15.754], [9.107, 3.911, 20.796], [6.882, 5.869, 15.37], [1.949, 10.368, 19.152], [1.585, 2.411, 13.377], [1.201, 3.331, 18.435], [2.604, 9.635, 15.725], [1.923, 4.046, 20.808], [3.867, 9.199, 18.775], [7.02, 7.738, 17.007], [7.609, 7.812, 20.379], [9.204, 3.602, 17.346], [1.235, 3.385, 15.582], [10.158, 1.222, 12.878], [0.083, 9.339, 18.758]]}, "run_times": ["melt and quench of 2 cells with the learned potential PET-MAD, 64 runs (166 atoms): 3,130 to 5,239 s each on 4 vCPUs (AMD EPYC, Intel Xeon).", "r²SCAN relaxation in VASP, 128 runs (166 atoms): 823 to 12,157 s each on 16 vCPUs (AMD EPYC, Intel Xeon).", "HSE06 single point in VASP, 4 runs (166 atoms): 1,653 to 2,322 s each on 16 vCPUs (AMD EPYC, Intel Xeon)."]}